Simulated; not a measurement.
{"formula": "Rh2MnGa", "space_group": "Fm-3m", "property": "magnetic moments under pressure", "method": {"name": "r²SCAN, from cells of slightly less and more volume with the shape and atoms relaxed, at 0 K", "program": "dft", "known_error": "In our tests of r²SCAN on three strongly magnetic metals, the net moment's fall with pressure was within 12% of the measured one in two of them, but three times too small in YFe₂, and in 29 crystals whose d ln m/d ln V was 1 or more, another meta-GGA found no magnetic order in half, and typically differed by a factor of two in the rest."}, "notes": ["The remaining notes are on the crystal's structure and ground state.", "r²SCAN can give a metal moments that are too large, or that the real one lacks, and can choose the wrong order."], "caution": "The crystal's structure or ground state is in some doubt; see the notes after the results.", "values": {"log_moment_slope_with_log_volume": 0.42, "hydrostatic_bulk_modulus_GPa": 199}, "structure": {"cell": {"a": 6.025}, "sites": [["Rh", "8c", 0.25, 0.25, 0.25], ["Mn", "4a", 0, 0, 0], ["Ga", "4b", 0.5, 0.5, 0.5]], "relaxed_in": "r²SCAN", "starting_structure": "a calculated one from the Open Quantum Materials Database"}, "ground_state": {"method": "r²SCAN", "program": "dft", "energy_above_hull_meV_per_atom": 0, "magnetic_order": "antiferromagnetic"}, "notes_on_the_results": {"notes": ["With 2% less and more volume (steps of 0.02 in ln V), and the shape and atoms relaxed, in the same magnetic order, the pressure changes by +4.17 and −3.77 GPa, which is a bulk modulus of 199 GPa.", "The integral of the spin density's size, which is 1.13 μB per atom, changes by −0.85% when squeezed and by +0.84% when stretched, so d ln m/d ln V is 0.42.", "The remaining notes are on the crystal's structure and ground state.", "In its magnetic order, a distortion strains the crystal by up to 0.2%, which is averaged out in the structure that is given."]}, "run_times": {"this_property": ["r²SCAN relaxation in a fixed cell, 5 runs (8 atoms, 864 k-points, spin-polarised): from 9 s (1 step) to 14 s (2 steps) on 16 vCPUs (AMD EPYC), summing to 55 s."]}}